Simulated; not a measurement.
{"formula": "Ba2RhHfO6", "space_group": "Fm-3m", "property": "orbital make-up of the electronic states", "method": {"name": "r²SCAN, with Löwdin's projections of the states", "program": "our DFT code", "known_error": "In our tests on 61 crystals, our DFT code and VASP agreed within 0.05 eV on a centre and 1 point on a share nine times in ten, but another choice of orbitals often changes a share by 10 to 60% of itself, and typically moves a centre by 0.1 eV, or by 0.3 for an early metal's d and 0.7 for a metal's p."}, "notes": ["Our DFT code projects the states on free atoms' orbitals, made orthogonal by Löwdin's method, and our own script averages over energy, so counts and shares are approximate.", "A shell's centre is the mean energy of the middle 80% of its filled states, over all its element's atoms, and its marks are the means around their 10% and 90% points. Its count includes its share of the bonds, so a formally empty shell has one too.", "What a shell has below the lowest energy that is counted, as in the 2s bands of N, O and F, is left out, so its count can be short.", "Energies are from the Fermi level, and states are counted down to −12 eV, or −17 for Ba 5p. A shell may have gaps between its marks, so its centre is a mean and needn't be a level. Weight in a distant band can pull a mark far out, and the centre too.", "Densities of states are of both spins, and are converged to about 5%, except beside narrow peaks and in dips. Those at the Fermi level are averaged over about 0.1 eV, so beside a steep edge they take in its tail.", "The rest of the states lies in shells that aren't named, such as most elements' outer s, or in no orbital, as between the atoms. Most metals' empty p shells aren't projected on, so their neighbours' counts and shares take in part of that weight.", "The empty d shell of Ba is projected on for the shares, and not for the counts.", "The d shell of Ba is wide enough to take in part of the neighbours' states, so its weight at the Fermi level can be too high.", "These states are calculated without spin–orbit coupling, which would split Ba 5p and Hf 5d.", "The remaining notes are on the crystal's structure and ground state.", "Without a U, r²SCAN can turn an insulating oxide or halide with moments into a metal.", "The magnetic orders were compared without spin–orbit coupling, which is strong on Rh, and can change which is lowest.", "r²SCAN can give a metal moments that are too large, or that the real one lacks, and can choose the wrong order."], "caution": "The crystal's structure or ground state is in some doubt; see the notes after the results.", "values": {"filled_shells": {"Ba 5p": {"electrons_per_atom": 5.9, "centre_eV": -11.26, "lower_mark_eV": -11.6, "upper_mark_eV": -9.7}, "Rh 4d": {"electrons_per_atom": 7.0, "centre_eV": -3.36, "lower_mark_eV": -5.9, "upper_mark_eV": -0.3}, "Hf 5d": {"electrons_per_atom": 1.9, "centre_eV": -3.96, "lower_mark_eV": -7.2, "upper_mark_eV": -1.8}, "O 2p": {"electrons_per_atom": 5.1, "centre_eV": -3.08, "lower_mark_eV": -5.5, "upper_mark_eV": -1.2}}, "states_at_the_fermi_level_per_eV_per_atom": 0.41, "mean_states_per_eV_per_atom_in_ranges_from_the_fermi_level": {"−1.5 to 0 eV": 0.44, "−0.3 to 0 eV": 0.44, "0 to 0.3 eV": 0.33, "0 to 1.5 eV": 0.067}, "shares_at_the_fermi_level_percent": {"Rh 4d": 52, "O 2p": 42, "Ba 5d": 3, "Hf 5d": 1, "the rest": 2}, "states_at_the_fermi_level_per_eV_per_atom_of_its_element": {"Ba 5d": 0.059, "Rh 4d": 2.13, "Hf 5d": 0.03, "O 2p": 0.29}}, "structure": {"cell": {"a": 8.162}, "sites": [["Ba", "8c", 0.25, 0.25, 0.25], ["Rh", "4a", 0, 0, 0], ["Hf", "4b", 0.5, 0.5, 0.5], ["O", "24e", 0.2462, 0, 0]], "relaxed_in": "r²SCAN", "starting_structure": "a calculated one from the Alexandria database"}, "ground_state": {"method": "r²SCAN", "program": "our DFT code", "energy_above_hull_meV_per_atom": 12, "magnetic_order": "ferromagnetic"}, "notes_on_the_results": {"notes": ["Within 1.5 eV of the Fermi level the density of states, per eV and atom and averaged over about 0.1 eV, is highest (0.66) at the lower end of that range. Within 1.5 eV of the Fermi level it is lowest (0.000) at +1.15 eV.", "The remaining notes are on the crystal's structure and ground state.", "The Rh ions lie on a symmetry axis and, by a rough count from the net moment, may have their d level partly filled. Uniform strains that split it led to no clearly lower state, but no run started from a Jahn–Teller distortion that alternates from ion to ion. So r²SCAN could have missed a gap that needs such a distortion, or an order of the orbitals or charges."]}, "run_times": {"this_property": ["Our DFT code, r²SCAN single point with density of states, 2 runs (10 atoms, 8×8×8 k-mesh, 14×14×14 k-mesh for the density of states, spin-polarised): 17 to 20 s each on 16 vCPUs (AMD EPYC).", "Of these, the runs added for the analysis of the shells (methods run: r²SCAN) used 5.3 vCPU-minutes.", "Of these, the runs added for the analysis of the Fermi level (methods run: r²SCAN) used 4.5 vCPU-minutes.", "A calculation may also rest on runs that weren't added for it."]}}